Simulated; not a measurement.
{"formula": "CsBaPS4", "space_group": "Pnma", "property": "relaxed structure and formation energy", "method": {"name": "r²SCAN+rVV10", "program": "dft", "known_error": "On compounds with a large volume per atom in our tests, it missed measured formation enthalpies by 0.06 eV per atom and volumes by 1.7% on average. Its competing phases and elements may have used any of our builds. Put on one zero, their energies agreed within 0.13 meV per atom in nine of ten, but about one magnetic run in fifty ended in another state."}, "notes": ["A learned potential took the relaxation's first steps, and DFT finished it. No distortion of lower symmetry was looked for, except any that an order of spins or orbitals brings, so the crystal may be unstable against one.", "The hull is built from a list of measured and predicted phases of these elements, in the same method. Most of those were relaxed by a learned potential and then loosely by DFT, which in a few left the potential's cell as it was.", "A label such as S1 counts that element's sites, in the structure's order.", "The formation energy is relative to bcc Cs, bcc Ba, black P (measured enthalpies usually start from red P or else from white P, which lies higher) and orthorhombic S₈.", "Our list of phases has no other structure of this formula, so none was compared.", "The gap in r²SCAN+rVV10 is typically 20 to 30% too narrow, by our tests."], "values": {"formation_energy_eV_per_atom": -1.455, "energy_above_hull_meV_per_atom": 0, "cohesive_energy_eV_per_atom": 4.15, "band_gap_eV": 2.66, "gap_is_direct": false, "least_direct_gap_eV": 2.69, "density_g_per_cm3": 3.59, "volume_Å3_per_atom": 28.34, "magnetic_order": "none", "dimensions_of_bonding": 3, "is_polar": false, "nearest_neighbours_Å": {"P–S": 2.04, "Ba–S": 3.15, "Cs–S": 3.5}, "neighbours": {"Cs": "11 S at 3.50 to 4.04 Å", "Ba": "9 S at 3.15 to 3.50 Å", "P": "4 S (2 at 2.04 and 2 at 2.05 Å)", "S1": "1 P at 2.05 Å, 3 Ba (1 at 3.22 and 2 at 3.50 Å) and 2 Cs at 3.54 and 4.04 Å", "S2": "1 P at 2.05 Å, 2 Ba at 3.15 and 3.46 Å and 3 Cs (2 at 3.50 and 1 at 3.96 Å)", "S3": "1 P at 2.04 Å, 2 Ba at 3.22 and 3.31 Å and 3 Cs (1 at 3.64, 1 at 3.78 and 1 at 3.81 Å)"}, "shortest_distances_of_other_pairs_Å": {"Ba–P": 3.49, "Cs–P": 3.9}, "lowest_mixture_of_other_formulas": [{"formula": "Ba3P2S8", "space_group": "P2_1/c", "share_of_atoms": 0.619, "formation_energy_eV_per_atom": -1.516, "structure_is_from": "the Materials Project"}, {"formula": "Cs3PS4", "space_group": "Pnma", "share_of_atoms": 0.381, "formation_energy_eV_per_atom": -1.246, "structure_is_from": "OQMD"}], "energy_above_that_mixture_meV_per_atom": -41}, "structure": {"cell": {"a": 11.618, "b": 6.809, "c": 10.032}, "sites": [["Cs", "4c", 0.0692, 0.25, 0.1387], ["Ba", "4c", 0.1515, 0.25, 0.5979], ["P", "4c", 0.3226, 0.25, 0.8834], ["S", "4c", 0.4104, 0.25, 0.0603], ["S", "4c", 0.4296, 0.25, 0.7212], ["S", "8d", 0.2226, 0.0041, 0.8704]], "relaxed_in": "r²SCAN+rVV10", "before_relaxation": {"source": "a calculated one from the Materials Project", "space_group": "Pnma", "cell": {"a": 11.985, "b": 6.947, "c": 10.244}, "sites": [["Cs", "4c", 0.0717, 0.25, 0.1406], ["Ba", "4c", 0.1488, 0.25, 0.5998], ["P", "4c", 0.3242, 0.25, 0.8837], ["S", "4c", 0.4125, 0.25, 0.0563], ["S", "4c", 0.4291, 0.25, 0.7249], ["S", "8d", 0.2252, 0.0092, 0.8729]]}}, "notes_on_the_results": {"notes": ["Through its 9 S, Ba shares a face with 1 P, edges with 2 Ba and 3 P, and corners with 8 Ba. Through its 4 S, P shares a face with 1 Ba, and edges with 3 Ba. That count leaves out Cs.", "The relaxed crystal is itself among the listed phases, one from the Materials Project, and the Materials Project or the COD lists a sample in its space group.", "No moments survive from a start with parallel spins.", "The band gap is indirect, from a point near k = (0, 0, 0.39) to Γ. At their nearest, the two edges' k-points lie 0.24 Å⁻¹ apart. The least direct gap lies at Γ. Here k is in the reciprocal axes of the conventional cell."]}, "run_times": {"relaxation_and_ground_state": ["r²SCAN+rVV10 single point, 2 runs (28 atoms): 12 s (54 k-points) and 14 s (12 k-points, spin-polarised) on 16 vCPUs (AMD EPYC).", "r²SCAN+rVV10 relaxation (28 atoms, 12 k-points, 6 steps): 15 s on 16 vCPUs (AMD EPYC).", "r²SCAN+rVV10 single point with band energies, 3 runs (28 atoms, 12 k-points): from 9 s (bands at 7 k-points) to 26 s (bands at 48 k-points) on 16 vCPUs (AMD EPYC), summing to 47 s.", "Together these used 23 vCPU-minutes."]}}